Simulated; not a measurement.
{"formula": "Ba3Al2Se6", "space_group": "C2/c", "property": "relaxed structure and formation energy", "method": {"name": "r²SCAN+rVV10", "program": "dft"}, "notes": ["A learned potential took the relaxation's first steps, and DFT finished it. No distortion of lower symmetry was looked for, except any that an order of spins or orbitals brings, so the crystal may be unstable against one.", "The hull is built from a list of measured and predicted phases of these elements, in the same method. Most of those were relaxed by a learned potential and then loosely by DFT, which in a few left the potential's cell as it was.", "A label such as Ba1 counts that element's sites, in the structure's order.", "The formation energy is relative to bcc Ba, fcc Al and trigonal Se.", "Our list of phases has no other structure of this formula, so none was compared.", "The gap in r²SCAN+rVV10 is typically 20 to 30% too narrow, by our tests."], "structure": {"cell": {"a": 9.422, "b": 14.949, "c": 9.388, "beta": 91.79}, "sites": [["Ba", "4e", 0, 0.0354, 0.25], ["Ba", "8f", 0.0956, 0.3616, 0.0123], ["Al", "8f", 0.1837, 0.1639, 0.5652], ["Se", "8f", 0.0628, 0.1418, 0.9575], ["Se", "8f", 0.1805, 0.4533, 0.3335], ["Se", "8f", 0.2243, 0.3083, 0.6718]], "relaxed_in": "r²SCAN+rVV10", "before_relaxation": {"source": "a guess, made by putting other elements into another crystal's structure, and relaxing or resizing it with learned potentials", "space_group": "C2/c", "cell": {"a": 9.476, "b": 15.007, "c": 9.529, "beta": 91.54}, "sites": [["Ba", "4e", 0, 0.0344, 0.25], ["Ba", "8f", 0.0978, 0.3631, 0.0096], ["Al", "8f", 0.1837, 0.1646, 0.5651], ["Se", "8f", 0.0612, 0.1418, 0.9602], ["Se", "8f", 0.1813, 0.4507, 0.3305], ["Se", "8f", 0.2194, 0.3103, 0.6674]]}}, "values": {"formation_energy_eV_per_atom": -1.842, "energy_above_hull_meV_per_atom": 7, "cohesive_energy_eV_per_atom": 4.6, "band_gap_eV": 2.98, "gap_is_direct": false, "least_direct_gap_eV": 3.0, "density_g_per_cm3": 4.72, "volume_Å3_per_atom": 30.04, "magnetic_order": "none", "dimensions_of_bonding": 3, "is_polar": false, "nearest_neighbours_Å": {"Al–Se": 2.35, "Ba–Se": 3.22}, "neighbours": {"Ba1": "8 Se at 3.24 to 3.55 Å", "Ba2": "8 Se (7 at 3.22 to 3.54 and 1 at 4.22 Å) and 2 Al at 3.95 and 4.01 Å [1 more Se at 4.61 Å]", "Al": "4 Se (2 at 2.35, 1 at 2.40 and 1 at 2.45 Å) [AlSe₄ tetrahedron, angles 100 to 117°]", "Se1": "1 Al at 2.35 Å and 4 Ba at 3.22 to 3.34 Å", "Se2": "1 Al at 2.35 Å and 4 Ba at 3.31 to 3.39 Å", "Se3": "2 Al at 2.40 and 2.45 Å (80° apart) and 4 Ba (3 at 3.52 to 3.55 and 1 at 4.22 Å)"}, "shortest_distances_of_other_pairs_Å": {"Al–Al": 3.13, "Ba–Al": 3.88}, "lowest_mixture_of_other_formulas": [{"formula": "Ba5Al2Se8", "space_group": "Cmce", "share_of_atoms": 0.682, "formation_energy_eV_per_atom": -2.004, "structure_is_by_analogy": true}, {"formula": "BaAl2Se4", "space_group": "Cccm", "share_of_atoms": 0.318, "formation_energy_eV_per_atom": -1.517, "structure_is_from": "the Materials Project"}], "energy_above_that_mixture_meV_per_atom": 7}, "notes_on_the_results": {"notes": ["Through its 8 Se, Ba1 shares faces with 2 Ba, edges with 6 Ba and 4 Al, and corners with 6 Ba and 2 Al. Through its 8 Se, Ba2 shares faces with 2 Ba, edges with 5 Ba and 3 Al, and corners with 7 Ba and 5 Al. Through its 4 Se, Al shares edges with 5 Ba and 1 Al, and corners with 6 Ba.", "The relaxed crystal is itself among the listed phases, one built by analogy with a form of Ba₃Ga₂S₆.", "No moments survive from a start with parallel spins.", "The band gap is indirect, from Γ to a point near k = (0, 0.25, 0). At their nearest, the two edges' k-points lie 0.11 Å⁻¹ apart. The least direct gap lies at a point near k = (0, 0.18, 0). Here k is in the reciprocal axes of the conventional cell."], "on_the_method": {"known_error": "On compounds with a large volume per atom in our tests, it missed measured formation enthalpies by 0.06 eV per atom and volumes by 1.7% on average. Its competing phases and elements may have used any of our builds. Put on one zero, their energies agreed within 0.13 meV per atom in nine of ten, but about one magnetic run in fifty ended in another state."}}, "run_times": {"relaxation_and_ground_state": ["The learned potential PET-MAD, first guess at the structure, which DFT may not use (22 atoms): 10 s on 4 vCPUs (AMD EPYC).", "r²SCAN+rVV10 single point, 2 runs (22 atoms): 14 s (16 k-points, spin-polarised) and 15 s (63 k-points) on 16 vCPUs (AMD EPYC).", "r²SCAN+rVV10 relaxation (22 atoms, 16 k-points, 5 steps): 15 s on 16 vCPUs (AMD EPYC).", "r²SCAN+rVV10 single point with band energies, 3 runs (22 atoms, 16 k-points): from 13 s (bands at 14 k-points) to 20 s (bands at 52 k-points) on 16 vCPUs (AMD EPYC), summing to 51 s.", "Together these used 26 vCPU-minutes."]}}